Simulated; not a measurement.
{"formula": "RbTi3NbO9", "space_group": "Pmn2_1", "property": "refractive index and optical absorption", "method": {"name": "r²SCAN by independent particles, moved to HSE06's gap, without excitons, local fields, phonons or spin–orbit coupling", "program": "dft", "known_error": "In our tests on 54 crystals with direct gaps over 1.2 eV, it missed the refractive index measured below the gap by 3% on average, while Abbe numbers were about a quarter too high, and absorption near the edge was often only half the measured."}, "notes": ["The onsets share the error of HSE06's gap. In our tests on 35 oxides of early transition metals to which it gave over 4 eV, HSE06's gap was always wider than the measured one, mostly an edge of absorption, by 1.0 eV on average.", "The remaining notes are on the crystal's structure and ground state.", "The gap in r²SCAN is typically 20 to 30% too narrow, by our tests."], "structure": {"cell": {"a": 3.801, "b": 6.398, "c": 14.993}, "sites": [["Rb", "2a", 0, 0.2164, 0], ["Ti", "2a", 0, 0.2363, 0.3747], ["Ti", "2a", 0, 0.6865, 0.2976], ["Ti", "2a", 0, 0.6972, 0.7156], ["Nb", "2a", 0, 0.2445, 0.6214], ["O", "2a", 0, 0.1746, 0.5008], ["O", "2a", 0, 0.3429, 0.2428], ["O", "2a", 0, 0.3519, 0.7627], ["O", "2a", 0, 0.5296, 0.3981], ["O", "2a", 0, 0.5419, 0.6077], ["O", "2a", 0, 0.7637, 0.8477], ["O", "2a", 0, 0.7568, 0.1544], ["O", "2a", 0, 0.9372, 0.3457], ["O", "2a", 0, 0.9452, 0.6631]], "relaxed_in": "r²SCAN", "starting_structure": "a calculated one from the Materials Project"}, "values": {"refractive_index_at_long_wavelengths": 2.15, "electronic_permittivity": 4.61, "refractive_index_at_589_nm": 2.22, "refractive_index_at_589_nm_by_polarisation": {"along a": 2.17, "along b": 2.32, "along c": 2.16}, "birefringence_at_long_wavelengths": 0.135, "birefringence_at_589_nm": 0.157, "abbe_number": 22, "onset_of_direct_absorption_at_1_per_μm_eV": 4.39, "onset_above_band_gap_eV": 0.3, "onset_of_direct_absorption_at_10_per_μm_eV": 4.72, "direct_absorption_at_589_nm_per_μm": 0, "efficiency_of_an_ideal_solar_cell_0.5_μm_thick_by_direct_absorption_percent": 0.0}, "ground_state": {"method": "r²SCAN", "program": "dft", "energy_above_hull_meV_per_atom": 0, "magnetic_order": "none"}, "notes_on_the_results": {"notes": ["Every transition is moved up by 1.10 eV, which makes the least direct gap 4.38 eV, as in HSE06. The band gap in HSE06 is 4.09 eV, and without phonons nothing is absorbed between the two.", "The transition across r²SCAN's least direct gap, at Γ, is weak: its Kane energy 2|p|²/m is 0.07 eV, as a mean over polarisations (0.21 along a, 0.00 along b and 0.00 along c). The first transition at that point whose mean Kane energy is 1 eV or more lies 0.28 eV higher.", "The polarisations' onsets lie close together: their spread, from where one reaches 1 per μm to where all do, is 0.06 eV.", "Up to 11 eV, the mean ε₂, smoothed by 0.1 eV, has peaks of 7.6 at 5.8 eV and 4.8 at 8.6 eV."]}, "run_times": {"this_property": ["HSE06 single point with band energies (28 atoms, 24 k-points, bands at 5 k-points): 34 s on 16 vCPUs (AMD EPYC).", "r²SCAN single point with independent-particle optics (28 atoms, 48 k-points, 24-point k-mesh for the optics, 232 bands, k·p interpolation between the k-points): 3.2 min on 4 vCPUs (Intel Xeon).", "r²SCAN single point with independent-particle optics (28 atoms, 48 k-points, 1 k-point for the optics, 83 empty bands): 98 s on 4 vCPUs (Intel Xeon).", "Together these used 28 vCPU-minutes."]}}